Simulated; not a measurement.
{"material": "amorphous SiO₂/largely crystalline HfO₂ with an oxide layer of 50% Dy and 50% Y", "family": "dipole layers between amorphous silica and largely crystalline hafnia", "design": {"dopant": "Dy", "codopant": "Y", "share": 50}, "added_cations_1e14_per_cm2": {"Dy": 3.63, "Y": 3.63}, "method": "Learned potentials made this structure. NEP89 quenched the two films, and PET-MAD relaxed them, and then, with every mass set to 25 u, melted the middle of the stack at 5000 K, held it at 3200 K for 4.5 ps, cooled it to 1400 K in 9 ps and then to 100 K, and relaxed it. r²SCAN in our DFT code at 500 eV (PAW, Γ point, dipole correction) then relaxed it for up to 12 steps, towards 0.12 eV/Å. Atoms tagged 0 stayed where the potentials put them, and those tagged 2 moved as one body. The undoped stacks' and crystalline oxides' values were calculated beforehand in our DFT code, with the same PAW files. A threshold shift is the vacuum step of a blank, which is the same stack with a layer of HfO₂, less this stack's. The learned potential is poor for open 4f shells, so it melted Y in place of Dy, and only the DFT relaxation tells the two apart. There Dy is trivalent, with its 4f electrons held in the core, so their levels are left out of the gap.", "check_against_measurements": "This method missed its check: for six elements, differences between mean shifts were 0.32 V off, where 0.25 was allowed and predicting no change gives 0.44. That supports a large change's direction, and not its size. The other quantities are unchecked. Measured with Dy alone, in other stacks: about −0.25 V from a 1 nm cap, of which an unknown share reached the interface (Van Elshocht et al., Journal of Vacuum Science and Technology B 27, 209, 2009). Measured with Y alone, in other stacks: −0.14 V for 0.1 nm of its oxide, and −0.22 V for 0.7 nm (Zheng et al., IEEE Transactions on Electron Devices, 2022).", "limits": "There is no silicon channel, gate metal or fixed charge, and the layer was put at the interface by hand. The potentials have no explicit long-range electrostatics. PET-MAD's energies favour large dipoles more than r²SCAN's do, so it probably exaggerates differences between layers. The slab's free faces can set its gap. The melt's height is fixed by an assumed volume for each oxide, which the added thickness mostly repeats.", "note": "This is one small glass. Its step scatters from glass to glass by 0.6 to 1.2 V, depending on the layer, so only the mean of many is a prediction. A state's shares are as our DFT code divides it among the atoms, and another division would give other shares.", "caution": "Some of these results are doubtful; see the notes after them.", "zero_of_the_shifts": "The blank only adds HfO₂ to HfO₂, which should shift nothing, yet its vacuum step lies 0.26 ± 0.05 V from that of the stack with no layer, for an unknown cause. So the zero of these shifts is unsure by about that much, and those from the blank were mostly more negative than the measured ones.", "threshold_shift_of_all_cells_V": {"mean": -0.301, "standard_error": 0.07, "cells": 128, "mean_from_the_stack_with_no_layer": -0.036}, "r2SCAN": {"vacuum_step_hafnia_less_silica_eV": -2.368, "slab_gap_eV": 3.662, "highest_filled_state_shares": {"O": 0.95, "Si": 0.03, "Hf": 0.01, "Y": 0.0, "Dy": 0.01}, "lowest_empty_state_shares": {"O": 0.39, "Si": 0.0, "Hf": 0.61, "Y": 0.0, "Dy": 0.0}, "threshold_shift_V": 0.824, "largest_force_left_eV_per_angstrom": 0.078, "dopants": {"Dy": {"effective_coordination_number": 5.02, "oxygen_bond_angstrom": 2.232, "share_of_its_oxygens_on_Si": 0.35, "share_of_its_oxygens_on_Hf": 0.65}, "Y": {"effective_coordination_number": 5.74, "oxygen_bond_angstrom": 2.277, "share_of_its_oxygens_on_Si": 0.43, "share_of_its_oxygens_on_Hf": 0.62}}, "Si_O_Si_bridges": 41, "oxygens_on_one_Si": 14, "O_O_bonds": 0}, "structure_from_the_learned_potentials": {"cell_angstrom": [10.5, 10.5, 29.0], "elements": "O Si Si Si O O O Si O O O O O O O Si O O Si Si O O Si O O Si O O Si O Si O Si O Si O O O Si O O O O O Si Si O O O Si O O O O Si O O Si O O O O O Si O Si O Si Si Si O O O O O Hf O Hf O O Hf Hf Hf Hf Hf O O O Hf O O O O Hf O Hf O O O O O O O O O O O O O Hf O Hf Hf O Hf Hf O O O O Hf Hf O O O Hf O O Hf O Hf Hf Hf O O O Hf O O O O Hf O O O O Y O O Y O O Dy O Dy O O Dy Dy O O O Y Y", "tags": "11101010011010101100010010001110100001111110111101101010100001010011101011112111111121212122222122121222122212212221111121112221112222112212212111111111111111111111", "positions_angstrom": [[2.964, 7.74, 11.272], [6.788, 8.868, 10.468], [1.621, 8.302, 12.005], [6.634, 8.382, 7.411], [7.17, 5.198, 11.571], [3.826, 2.789, 8.726], [7.343, 10.079, 11.404], [9.465, 2.589, 8.179], [0.504, 2.255, 7.715], [9.492, 5.827, 10.532], [0.434, 7.957, 10.895], [0.215, 10.23, 7.672], [5.347, 8.567, 11.141], [9.564, 5.928, 5.991], [3.769, 1.789, 11.398], [0.152, 10.073, 6.037], [1.046, 3.137, 14.533], [7.858, 0.759, 13.798], [8.408, 1.641, 5.742], [4.251, 2.934, 7.186], [5.741, 6.997, 7.413], [5.415, 0.514, 12.958], [5.97, 5.375, 7.334], [7.142, 5.053, 6.27], [5.001, 6.121, 10.509], [5.689, 0.572, 6.004], [8.088, 7.968, 6.868], [10.138, 7.206, 8.302], [0.068, 1.956, 10.66], [2.774, 5.019, 14.742], [6.075, 4.932, 10.341], [8.391, 1.663, 7.377], [4.05, 2.979, 10.334], [6.766, 9.087, 8.853], [2.854, 0.858, 6.05], [1.548, 0.157, 5.377], [4.211, 0.313, 5.334], [1.08, 0.886, 9.897], [0.108, 6.777, 9.805], [9.053, 1.626, 15.983], [5.567, 3.446, 10.71], [6.831, 8.905, 13.816], [0.794, 3.376, 10.415], [4.683, 4.481, 6.887], [1.643, 4.627, 10.864], [4.47, 7.267, 11.544], [8.742, 6.791, 13.008], [9.241, 2.15, 9.717], [3.076, 2.492, 6.124], [8.53, 0.296, 15.213], [1.344, 4.934, 12.425], [6.43, 4.784, 8.769], [1.415, 5.819, 9.793], [9.149, 4.119, 7.782], [8.36, 6.394, 11.533], [2.651, 0.53, 7.66], [3.19, 4.251, 10.789], [9.586, 7.378, 6.768], [9.504, 0.503, 5.343], [8.792, 3.213, 5.343], [6.974, 1.133, 5.153], [4.762, 3.039, 13.722], [6.045, 9.573, 6.498], [4.28, 1.64, 12.961], [5.433, 1.809, 7.04], [8.686, 4.574, 6.288], [10.278, 1.666, 12.172], [6.852, 10.299, 12.954], [1.326, 4.67, 14.009], [1.196, 0.878, 8.294], [7.46, 10.098, 16.258], [10.424, 8.464, 5.871], [8.393, 2.704, 20.145], [3.084, 2.918, 17.942], [1.282, 2.705, 20.125], [8.305, 6.638, 18.004], [10.116, 1.309, 22.032], [4.91, 6.536, 18.032], [4.884, 7.879, 20.207], [6.517, 8.027, 17.954], [4.697, 1.611, 18.471], [10.053, 4.076, 19.741], [9.933, 9.198, 19.688], [6.612, 9.04, 19.74], [6.616, 5.088, 23.42], [3.001, 5.834, 17.935], [4.867, 9.04, 23.785], [5.164, 10.421, 19.499], [4.867, 7.672, 22.314], [6.493, 2.545, 18.192], [3.112, 3.838, 21.834], [6.616, 6.556, 22.026], [10.119, 3.837, 21.837], [10.115, 5.087, 23.423], [3.114, 1.308, 22.029], [6.411, 8.396, 15.674], [4.863, 3.791, 23.785], [1.368, 9.037, 23.786], [4.461, 1.085, 16.554], [10.115, 6.556, 22.03], [1.769, 7.658, 16.162], [1.368, 3.79, 23.797], [1.365, 0.98, 23.847], [8.366, 0.983, 23.846], [10.471, 0.33, 18.707], [8.362, 6.235, 23.844], [6.623, 3.836, 21.837], [4.867, 0.981, 23.839], [6.691, 5.38, 17.875], [4.866, 2.422, 22.313], [6.623, 9.085, 21.831], [1.31, 1.718, 18.233], [1.365, 7.672, 22.311], [1.365, 6.233, 23.844], [8.366, 7.674, 22.312], [1.157, 6.764, 17.979], [4.839, 2.742, 20.192], [9.964, 8.04, 18.094], [1.022, 5.45, 19.615], [4.992, 5.287, 19.661], [10.116, 10.334, 23.417], [3.334, 9.184, 19.703], [1.44, 8.258, 19.862], [5.086, 6.474, 15.895], [3.118, 6.557, 22.03], [6.618, 10.337, 23.416], [10.118, 9.086, 21.83], [2.784, 0.347, 18.713], [6.634, 4.064, 19.594], [8.319, 7.819, 20.114], [1.365, 2.424, 22.321], [8.368, 2.426, 22.318], [3.115, 10.333, 23.416], [8.371, 3.791, 23.795], [3.046, 1.194, 13.928], [10.147, 2.992, 17.99], [3.115, 5.086, 23.421], [6.619, 1.308, 22.026], [8.139, 10.293, 19.553], [4.868, 6.234, 23.847], [8.369, 9.04, 23.787], [3.275, 7.067, 14.776], [3.115, 9.085, 21.829], [3.719, 8.377, 17.954], [7.714, 7.571, 10.642], [10.014, 5.632, 17.366], [9.934, 7.541, 14.623], [1.626, 7.494, 13.477], [1.507, 9.81, 12.461], [9.514, 3.863, 15.797], [0.116, 5.459, 14.708], [9.812, 9.84, 14.824], [6.085, 4.847, 13.867], [1.63, 1.161, 16.3], [0.818, 0.82, 13.777], [8.424, 5.231, 19.622], [8.074, 7.241, 15.968], [3.013, 4.347, 19.683], [3.043, 9.913, 16.442], [7.673, 4.247, 14.921], [4.602, 6.69, 13.08], [4.335, 8.776, 15.162], [8.435, 1.431, 18.186], [3.197, 2.719, 15.548]]}, "structure_after_r2SCAN": {"cell_angstrom": [10.5, 10.5, 29.0], "elements": "O Si Si Si O O O Si O O O O O O O Si O O Si Si O O Si O O Si O O Si O Si O Si O Si O O O Si O O O O O Si Si O O O Si O O O O Si O O Si O O O O O Si O Si O Si Si Si O O O O O Hf O Hf O O Hf Hf Hf Hf Hf O O O Hf O O O O Hf O Hf O O O O O O O O O O O O O Hf O Hf Hf O Hf Hf O O O O Hf Hf O O O Hf O O Hf O Hf Hf Hf O O O Hf O O O O Hf O O O O Y O O Y O O Dy O Dy O O Dy Dy O O O Y Y", "tags": "11101010011010101100010010001110100001111110111101101010100001010011101011112111111121212122222122121222122212212221111121112221112222112212212111111111111111111111", "positions_angstrom": [[2.99, 7.879, 11.099], [6.854, 8.854, 10.43], [1.622, 8.304, 11.875], [6.634, 8.382, 7.411], [7.138, 5.254, 11.547], [3.826, 2.789, 8.726], [7.412, 10.119, 11.272], [9.465, 2.589, 8.179], [0.504, 2.255, 7.715], [9.505, 5.758, 10.468], [0.425, 7.925, 10.818], [0.215, 10.23, 7.672], [5.426, 8.567, 11.125], [9.564, 5.928, 5.991], [3.755, 1.739, 11.296], [0.152, 10.073, 6.037], [1.032, 3.139, 14.371], [7.829, 0.781, 13.624], [8.408, 1.641, 5.742], [4.251, 2.934, 7.186], [5.741, 6.997, 7.413], [5.395, 0.429, 12.818], [5.97, 5.375, 7.334], [7.142, 5.053, 6.27], [4.976, 6.155, 10.387], [5.689, 0.572, 6.004], [8.088, 7.968, 6.868], [10.138, 7.206, 8.302], [0.072, 1.973, 10.618], [2.798, 4.976, 14.522], [6.056, 4.962, 10.317], [8.391, 1.663, 7.377], [4.05, 2.99, 10.32], [6.766, 9.087, 8.853], [2.854, 0.858, 6.05], [1.548, 0.157, 5.377], [4.211, 0.313, 5.334], [1.045, 0.846, 9.896], [0.117, 6.728, 9.758], [9.033, 1.619, 15.744], [5.549, 3.487, 10.742], [6.894, 8.881, 13.613], [0.878, 3.329, 10.269], [4.683, 4.481, 6.887], [1.644, 4.605, 10.776], [4.458, 7.314, 11.407], [8.851, 6.767, 12.922], [9.228, 2.18, 9.718], [3.076, 2.492, 6.124], [8.484, 0.279, 15.021], [1.207, 4.931, 12.296], [6.43, 4.784, 8.769], [1.447, 5.805, 9.717], [9.149, 4.119, 7.782], [8.399, 6.37, 11.475], [2.651, 0.53, 7.66], [3.2, 4.252, 10.838], [9.586, 7.378, 6.768], [9.504, 0.503, 5.343], [8.792, 3.213, 5.343], [6.974, 1.133, 5.153], [4.715, 2.94, 13.602], [6.045, 9.573, 6.498], [4.254, 1.538, 12.843], [5.433, 1.809, 7.04], [8.686, 4.574, 6.288], [10.271, 1.784, 12.14], [6.863, 10.293, 12.789], [1.306, 4.672, 13.869], [1.196, 0.878, 8.294], [7.418, 10.08, 16.058], [10.424, 8.464, 5.871], [8.337, 2.693, 19.799], [3.025, 2.894, 17.624], [1.211, 2.709, 19.785], [8.25, 6.622, 17.782], [10.036, 1.289, 21.67], [4.854, 6.507, 17.745], [4.816, 7.853, 19.85], [6.423, 8.012, 17.64], [4.632, 1.588, 18.161], [10.001, 4.132, 19.364], [9.854, 9.183, 19.331], [6.532, 9.042, 19.396], [6.536, 5.068, 23.058], [2.942, 5.811, 17.602], [4.787, 9.02, 23.422], [5.08, 10.402, 19.192], [4.787, 7.652, 21.952], [6.42, 2.532, 17.874], [3.031, 3.818, 21.472], [6.535, 6.536, 21.664], [10.039, 3.818, 21.475], [10.035, 5.067, 23.061], [3.033, 1.289, 21.667], [6.427, 8.332, 15.43], [4.783, 3.771, 23.423], [1.288, 9.017, 23.424], [4.444, 1.048, 16.269], [10.034, 6.537, 21.668], [1.675, 7.677, 15.916], [1.288, 3.77, 23.435], [1.285, 0.96, 23.485], [8.285, 0.963, 23.484], [10.411, 0.321, 18.426], [8.282, 6.215, 23.482], [6.542, 3.816, 21.475], [4.786, 0.961, 23.477], [6.65, 5.366, 17.609], [4.786, 2.402, 21.951], [6.543, 9.065, 21.469], [1.231, 1.702, 17.923], [1.285, 7.652, 21.949], [1.284, 6.214, 23.482], [8.286, 7.654, 21.95], [1.121, 6.776, 17.746], [4.758, 2.729, 19.862], [9.907, 8.04, 17.736], [1.021, 5.467, 19.395], [4.92, 5.264, 19.352], [10.036, 10.314, 23.055], [3.269, 9.175, 19.352], [1.365, 8.227, 19.505], [5.094, 6.365, 15.623], [3.037, 6.538, 21.668], [6.538, 10.317, 23.054], [10.038, 9.066, 21.468], [2.718, 0.334, 18.387], [6.57, 4.042, 19.279], [8.237, 7.795, 19.747], [1.285, 2.405, 21.958], [8.288, 2.406, 21.956], [3.035, 10.313, 23.054], [8.291, 3.772, 23.433], [3.022, 1.071, 13.803], [10.09, 2.971, 17.671], [3.034, 5.066, 23.059], [6.539, 1.288, 21.664], [8.069, 10.266, 19.219], [4.787, 6.214, 23.485], [8.289, 9.02, 23.425], [3.268, 7.022, 14.591], [3.035, 9.065, 21.467], [3.632, 8.346, 17.627], [7.792, 7.572, 10.594], [9.954, 5.539, 17.308], [10.011, 7.581, 14.505], [1.691, 7.419, 13.286], [1.404, 9.767, 12.427], [9.436, 3.862, 15.547], [0.166, 5.474, 14.667], [9.769, 9.832, 14.671], [5.954, 4.803, 13.721], [1.558, 1.129, 16.017], [0.754, 0.825, 13.696], [8.323, 5.219, 19.416], [8.085, 7.198, 15.762], [2.951, 4.317, 19.344], [3.019, 9.926, 16.095], [7.586, 4.24, 14.739], [4.541, 6.687, 12.918], [4.364, 8.709, 14.947], [8.363, 1.428, 17.897], [3.143, 2.714, 15.315]]}, "notes_on_the_results": {"known_limit": "Where our DFT code holds a lanthanide's 4f shell in the core, it uses pslibrary's PAW files with an added f projector. That projector was set by agreement with VASP, so a repeat in VASP isn't wholly independent. "}, "run_times": ["melt and quench of 2 cells with the learned potential PET-MAD, 64 runs (164 atoms): 2,441 to 5,552 s each on 4 vCPUs (AMD EPYC, Intel Xeon).", "r²SCAN relaxation in our DFT code, 128 runs (164 atoms): 108 to 2,228 s each on 16 vCPUs (AMD EPYC, Intel Xeon).", "HSE06 single point in our DFT code, 4 runs (164 atoms): 458 to 1,429 s each on 16 vCPUs (AMD EPYC, Intel Xeon)."]}